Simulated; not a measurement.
{"title": "A matched pair for the selective deposition of Mo: MoO₂Cl₂, with SiMe₃(NMe₂) as the inhibitor, on Mo₂N(001) and on HfO₂", "precursor": "MoO₂Cl₂ [dichlorodioxomolybdenum]", "inhibitor": "SiMe₃(NMe₂) [(dimethylamino)trimethylsilane]", "co-reactant": "H₂ [hydrogen]", "series": ["Selective deposition: MoO₂Cl₂ [dichlorodioxomolybdenum], after SiMe₃(NMe₂) [(dimethylamino)trimethylsilane], on two surfaces. The first is each member in turn, and the second is amorphous HfO₂ with 6.7 OH per nm²"], "method": "Plane-wave PAW DFT, on periodic slabs. Learned potentials quenched any glass and proposed the poses and paths, and r²SCAN+rVV10 refined the lowest, so it gives the structures, bond lengths and charges. The other functionals' energies are single points on those structures, with hybrids only where the slab has a gap. A lower pose or path may exist, and only a few sorts of first reaction were searched. On a layer those were up to three sorts at what is left of the surface, and one attack on the inhibitor.", "known_errors": "Such calculations failed our test of whether they predict a measured selectivity. A kinetic rule, which we fixed beforehand, turned their energies into a call of growth on one surface, on the other, or with no selectivity. It was right for 22 of 50 published cases (44%), where always saying “no selectivity” is right for 25. Of the 25 selective cases it got 6 and had 3 backwards, and it called 9 of the other 25 selective. Where all the functionals agreed it was right for 19 of 38. On 24 further cases it got 11, as does that same guess. This tests the slabs, the energies and that rule together, and says nothing of any one energy's accuracy. The simpler comparisons of rates that are given here weren't tested themselves, and neither they nor the methods' agreement should be read as a forecast of whether or where a film grows. Each surface is one small, ideal patch, which is taken to stay as it is. A rate is that of the most reactive site that was found, however scarce, so a face with few such sites can seem as reactive as one with many. Steps, grain boundaries, dirt, later reactions, the precursor's decomposition in the gas and the growth of nuclei are left out, so a ratio of first steps' rates isn't a film's selectivity. This method's transition states missed our check against measurements: r²SCAN+rVV10 put 18 of 19, mostly of small molecules on silicon and metals, lower against the gas than experiments do, and was off by 0.38 eV on average (76% of their mean size, or 3.7 decades in a rate at 250 °C), and rev-vdW-DF2 by 0.30 eV (59%). A second check judged r²SCAN+rVV10's mean errors by pass marks that we fixed beforehand. Its measurements are mostly of small molecules, and its desorptions mostly of weakly bound ones, near 200 K. The 55 free-energy barriers to desorption from metals were 22% off, mostly too high, which passes, but is no better than guessing one value for all (rev-vdW-DF2 was 30% off, mostly too low, and misses). Without Au and Ag r²SCAN+rVV10's error is 32%, which would miss. The 31 on bare oxides and graphite were 18% off, which passes (rev-vdW-DF2 was 29% off, and misses). The 20 prefactors of desorption were 1.5 decades off, mostly too high, which only just passes, but is no better than guessing one value for all. The 16 free-energy barriers to a first reaction on metals were 26% off, mostly too low, which misses (rev-vdW-DF2 was 26% off, mostly too low, and misses). The 14 free-energy barriers to a layer's decomposition on metals were 51% off, mostly too high, which misses, and is no better than guessing one value for all (rev-vdW-DF2 was 50% off, and misses). The worst was four times too high, in a perfect layer that left its fragments no free site, and 3 more layers gave no value. The 10 chances that a precursor reacts at a collision were 4.2 decades off, too high in 8, which misses, and is no better than guessing one value for all (rev-vdW-DF2 was 4.0 decades off, too high in 8, and misses). About half of those references are our estimates from the dose that saturates a face, whereas the calculation is for its best site. The 12 chances that H₂ or CH₄ reacts at a collision with a metal were 1.6 decades off, too high in 12, which passes (rev-vdW-DF2 was 1.0 decades off, too high in 10, and passes). The 43 full layers' densities were 27% off, which misses. On metals the outcome was right for 42 of 43 molecules that react on heating, and 18 of 27 that leave whole, which misses. Another 5 of its slowest cases hadn't ended. No rate was checked for a precursor of Mo, Ru or Hf, on a native oxide, or for any precursor on a layer. The Mo₂N(001) slab isn't in its lowest form. The values here count from the slab as it was prepared, unless they say otherwise.", "definitions": "Energies are electronic ones, in eV, with no zero-point term. A binding energy, a top and a reaction energy count from the surface and the molecule apart, and are negative where they lie lower. A reaction's top is its highest saddle, or what stands in for one, and its products may lie higher still. Its barrier is that top above the whole molecule's bound state, as it's given. No barrier was searched between that state and the gas or a path's start, so the desorption barrier is taken as the binding's size. A reaction's values are those of the site where its path was followed, and its product may lie lower at another. A table of the fastest reaction's rates takes each method's own fastest at each temperature. But on a layer each reaction's way in from the gas was followed too, and gives the top where it's the harder step. A layer's loss counts from the intact layer, with any co-reactant apart. It's that of one of the better-held molecules, so a weaker one may go sooner, and the last ones later. A method that has no value for it is given r²SCAN+rVV10's in the fates. Those and the uptakes are a freshly dosed layer's, before any co-reactant. A star marks what is bound to the surface, and ·H a molecule or ligand that has taken up a hydrogen.", "rates": {"about": "Rates are by transition-state theory, from each named method's energies on r²SCAN+rVV10's structures, with a value for each temperature. The spread is the range of the methods' logarithms. rev-vdW-DF2 and optB88-vdW are close kin, so their agreement shows little. Gases are ideal, with their translation, rigid rotation, symmetry number and spin. Calculated vibrations are r²SCAN+rVV10's harmonic ones, of the whole molecule and of the surface's light atoms that it engages. A small imaginary one counts as real, and any under 50 cm⁻¹ is raised to that. Vibrations from the clean face are r²SCAN+rVV10's harmonic ones for the same sort of state without the inhibitor, so they leave out any entropy that crowding takes. Estimated vibrations come from a rule of ours, which turns a gas's rigid motions into soft vibrations and is fitted to calculated ones, so their prefactors are only typical ones. On 919 calculated states, most of them outside that fit, it misses the free energy's thermal part by 12% on average (about 13-fold in a rate at 280 °C), and by far more with bulky ligands, so it's shifted to match a like calculated state where there is one. Every site is taken to cover 0.2 nm², to match the calculated one, to ignore its neighbours and to trap each molecule that strikes it while it's empty. Desorption follows from that by detailed balance. “At once” marks a constant over kT/h, about 10¹³ s⁻¹, where this theory fails and no spread is given. A reaction's rate is how fast an unreacted site is converted for good, if that were its only reaction. A product can fall back until its by-product leaves, or until a further step uses it up, which is assumed to take a second. Only the time that a site spends unreacted is counted, so a rate can exceed that step's. A layer's group that leaves as a molecule counts as lost only once it's in the gas. An H atom that splits off an arriving molecule on a metal is assumed not to return. The rate includes the wait for a molecule, so it can't exceed the collisions, and methods that all reach that limit may still differ on the barrier. Tunnelling, other conformers and a weakly bound molecule's free gliding are left out, so the spread isn't the whole error. These are single steps on an ideal face, and not rates of growth.", "celsius": [250, 400, 550], "pressures_Pa": {"precursor": 10, "inhibitor": 100, "co-reactant": 100}}, "surfaces": {"Mo₂N(001)": {"is": "bare β-Mo₂N(001)", "note": "In r²SCAN+rVV10 this slab is slightly lower with weak magnetic moments, which may be an artefact of the functional.", "work_function_eV": {"r²SCAN+rVV10": 3.79}}, "HfO₂": {"is": "amorphous HfO₂ with 6.7 OH per nm²", "note": "This is one patch of 1.2 nm² of one glass, whose sites differ from each other and from other patches'.", "slab's_band_edges_from_the_vacuum_eV": {"r²SCAN+rVV10": {"highest_filled": -5.69, "lowest_empty": -1.4}, "HSE06-D3(BJ)": {"highest_filled": -6.39, "lowest_empty": -1.07}}}}, "precursor_on_the_clean_surfaces": {"Mo₂N(001)": {"cell": "1.44 nm², 96 atoms before the gas, 3×3 k-points and 540 eV", "whole_molecule": {"held_by": "2 bonds between its O and the face's Mo and 2 bonds between its Cl and the face's Mo", "shortest_distances_Å": {"its O to the face's Mo": 1.97, "its Cl to the face's Mo": 2.47}, "its_most_stretched_bond": "Mo–Cl, by 12%", "bader_charge_of_the_bound_molecule_e": -1.68, "binding_energy_eV": {"r²SCAN+rVV10": -5.79, "rev-vdW-DF2": -5.14, "optB88-vdW": -5.15, "spread": "0.65 eV (11%)"}, "vibrations": "calculated", "desorption": {"log10_prefactor_per_second_at_400_C": 19.0, "log10_rate_constant_per_second": {"r²SCAN+rVV10": [-35.5, -23.4, -15.7], "rev-vdW-DF2": [-29.3, -18.5, -11.7], "optB88-vdW": [-29.4, -18.6, -11.8], "spread": [6.2, 4.9, 4.0]}}}, "fastest_reaction_by_r²SCAN+rVV10_at_400_C": {"equation": "MoO₂Cl₂ → MoO₂Cl* + Cl*", "doubts": ["Some of these results are doubtful; see the notes after them."], "sort": "scission of its Mo–Cl bond", "lengths_at_its_top_Å": {"Mo–Cl, parting": 3.31}, "bader_charge_of_the_gas's_atoms_at_its_end_e": -1.78, "barrier_eV": {"r²SCAN+rVV10": 0.38, "rev-vdW-DF2": 0.39, "optB88-vdW": 0.37, "spread": "0.02 eV (5%)"}, "reaction_energy_eV": {"r²SCAN+rVV10": -5.44, "rev-vdW-DF2": -4.8, "optB88-vdW": -4.82, "spread": "0.64 eV (12%)"}, "vibrations": "calculated", "log10_prefactor_per_second_at_400_C": 13.0, "notes_on_the_results": {"doubts": ["By r²SCAN+rVV10 at 400 °C its product mostly falls back, so its rate rests on the assumed further step, and would be higher if that is quicker, as when its parts move apart on the metal or one of them desorbs."]}}, "log10_rate_of_the_fastest_reaction_per_site_per_second": {"r²SCAN+rVV10": [-2.6, -1.9, -1.4], "rev-vdW-DF2": [-2.6, -1.9, -1.4], "optB88-vdW": [-2.5, -1.8, -1.3], "spread": [0.1, 0.1, 0.1]}}, "HfO₂": {"cell": "1.19 nm², 105 atoms before the gas, 1×1 k-points and 540 eV", "doubts": ["Some of these results are doubtful; see the notes after them."], "whole_molecule": {"held_by": "2 bonds between its Mo and the face's O, 1 bond between its O and the face's Hf, 1 hydrogen bond between its Cl and the face's H and 1 hydrogen bond between its O and the face's H", "shortest_distances_Å": {"its Mo to the face's O": 2.07, "its O to the face's Hf": 2.21, "its Cl to the face's H": 2.14}, "its_most_stretched_bond": "Mo–Cl, by 9%", "bader_charge_of_the_bound_molecule_e": -0.22, "binding_energy_eV": {"r²SCAN+rVV10": -1.92, "rev-vdW-DF2": -1.5, "optB88-vdW": -1.7, "HSE06-D3(BJ)": -1.88, "ωB97M-V": -1.86, "spread": "0.42 eV (22%)"}, "vibrations": "calculated", "desorption": {"log10_prefactor_per_second_at_400_C": 18.1, "log10_rate_constant_per_second": {"r²SCAN+rVV10": [0.8, 4.7, 7.1], "rev-vdW-DF2": [4.8, 7.8, 9.7], "optB88-vdW": [3.0, 6.4, 8.5], "HSE06-D3(BJ)": [1.3, 5.0, 7.4], "ωB97M-V": [1.4, 5.1, 7.5], "spread": [4.0, 3.1, 2.6]}}}, "fastest_reaction_by_r²SCAN+rVV10_at_400_C": {"equation": "O–H* + MoO₂Cl₂ → O–MoO₂Cl* + HCl", "doubts": ["Some of these results are doubtful; see the notes after them."], "sort": "exchange of its Cl with the face's O–H", "lengths_at_its_top_Å": {"O–H, parting": 1.37, "H–Cl, forming": 1.44, "Mo–O, forming": 1.89}, "barrier_eV": {"r²SCAN+rVV10": 0.59, "rev-vdW-DF2": 0.48, "optB88-vdW": 0.54, "HSE06-D3(BJ)": 0.46, "ωB97M-V": 0.71, "spread": "0.25 eV (42%)"}, "reaction_energy_with_the_by_product_in_the_gas_eV": {"r²SCAN+rVV10": -1.02, "rev-vdW-DF2": -0.77, "optB88-vdW": -0.89, "HSE06-D3(BJ)": -1.1, "ωB97M-V": -1.01, "spread": "0.33 eV (32%)"}, "the_same_with_the_product_settled_to_a_lower_form_which_the_rates_do_not_use_eV": {"r²SCAN+rVV10": -1.22, "rev-vdW-DF2": -0.93, "optB88-vdW": -1.05, "HSE06-D3(BJ)": -1.31, "ωB97M-V": -1.21, "spread": "0.38 eV (31%)"}, "desorption_barrier_of_the_by_product_eV": {"r²SCAN+rVV10": 0.36, "rev-vdW-DF2": 0.33, "optB88-vdW": 0.36, "HSE06-D3(BJ)": 0.38, "ωB97M-V": 0.28, "spread": "0.10 eV (28%)"}, "vibrations": "calculated", "log10_prefactor_per_second_at_400_C": 12.4, "notes_on_the_results": {"doubts": ["An approximate top stands in for its transition state, so its rate is rough.", "Its top is a saddle that a separate search of ours found, and wasn't converged again here."]}}, "log10_rate_of_the_fastest_reaction_per_site_per_second": {"r²SCAN+rVV10": [4.2, 4.2, 4.1], "rev-vdW-DF2": [4.2, 4.2, 4.0], "optB88-vdW": [4.2, 4.2, 4.1], "HSE06-D3(BJ)": [4.2, 4.2, 4.1], "ωB97M-V": [4.2, 4.2, 4.1], "spread": [0.0, 0.0, 0.1]}, "other_reactions": [{"equation": "MoO₂Cl₂ → MoO₂Cl* + Cl*", "doubts": ["Some of these results are doubtful; see the notes after them."], "r²SCAN+rVV10": {"reaction_energy_eV": -1.87}, "notes_on_the_results": {"doubts": ["At 400 °C its product mostly falls back.", "One of its bonds parts where no saddle was located, so its saddle is that of another stage.", "Its saddle is very loose, or another motion's."]}}, {"equation": "O–H* + MoO₂Cl₂ → O–MoOCl₂(OH)*", "doubts": ["Some of these results are doubtful; see the notes after them."], "r²SCAN+rVV10": {"reaction_energy_eV": -1.96}, "notes_on_the_results": {"doubts": ["At 400 °C its product mostly falls back.", "Its reaction energy is that of a lower form of the product, to which no way was calculated."]}}], "notes_on_the_results": {"doubts": ["D3's coefficients for Mo switch near these structures, by a step of about 0.09 eV for each such atom, so HSE06-D3(BJ)'s values are less sure."]}}}, "inhibitor_on_the_clean_surfaces": {"Mo₂N(001)": {"cell": "1.44 nm², 96 atoms before the gas, 3×3 k-points and 510 eV", "whole_molecule": {"held_by": "1 bond between its N and the face's Mo", "shortest_distances_Å": {"its N to the face's Mo": 2.4}, "its_most_stretched_bond": "Si–N, by 4%", "bader_charge_of_the_bound_molecule_e": -0.07, "binding_energy_eV": {"r²SCAN+rVV10": -1.63, "rev-vdW-DF2": -1.35, "optB88-vdW": -1.44, "spread": "0.28 eV (17%)"}, "vibrations": "calculated", "desorption": {"log10_prefactor_per_second_at_400_C": 19.4, "log10_rate_constant_per_second": {"r²SCAN+rVV10": [4.7, 8.0, 10.0], "rev-vdW-DF2": [7.4, 10.1, 11.8], "optB88-vdW": [6.6, 9.5, 11.2], "spread": [2.7, 2.1, 1.8]}}}, "fastest_reaction_by_r²SCAN+rVV10_at_400_C": {"equation": "SiMe₃(NMe₂) → C₅H₁₄NSi* + H*, by C–H scission, on the face's metal atoms", "doubts": ["Some of these results are doubtful; see the notes after them."], "sort": "scission of one of its C–H bonds on the face's metal atoms", "lengths_at_its_top_Å": {"C–H, parting": 1.48}, "bader_charge_of_the_gas's_atoms_at_its_end_e": -0.93, "barrier_eV": {"r²SCAN+rVV10": 0.6, "rev-vdW-DF2": 0.54, "optB88-vdW": 0.61, "spread": "0.07 eV (12%)"}, "top_eV": {"r²SCAN+rVV10": -1.04, "rev-vdW-DF2": -0.81, "optB88-vdW": -0.82, "spread": "0.23 eV (22%)"}, "reaction_energy_eV": {"r²SCAN+rVV10": -2.07, "rev-vdW-DF2": -1.79, "optB88-vdW": -1.81, "spread": "0.28 eV (14%)"}, "vibrations": "calculated", "log10_prefactor_per_second_at_400_C": 12.4, "notes_on_the_results": {"doubts": ["By r²SCAN+rVV10 at 400 °C its H could return within a second, so its rate holds only if that H is carried off."]}}, "log10_rate_of_the_fastest_reaction_per_site_per_second": {"r²SCAN+rVV10": [5.3, 5.2, 4.6], "rev-vdW-DF2": [5.3, 4.4, 3.3], "optB88-vdW": [5.3, 4.5, 3.4], "spread": [0.0, 0.8, 1.3]}, "other_reactions": [{"equation": "SiMe₃(NMe₂) → SiMe₃* + NMe₂*", "r²SCAN+rVV10": {"top_eV": -0.65, "reaction_energy_eV": -1.58}, "notes_on_the_results": {"doubts": ["At 400 °C its product mostly falls back."]}}]}, "HfO₂": {"cell": "1.19 nm², 105 atoms before the gas, 1×1 k-points and 540 eV", "whole_molecule": {"held_by": "1 bond between its N and the face's Hf", "shortest_distances_Å": {"its N to the face's Hf": 2.73}, "its_most_stretched_bond": "Si–N, by 4%", "bader_charge_of_the_bound_molecule_e": 0.02, "binding_energy_eV": {"r²SCAN+rVV10": -1.17, "rev-vdW-DF2": -0.89, "optB88-vdW": -1.18, "HSE06-D3(BJ)": -1.27, "ωB97M-V": -1.31, "spread": "0.42 eV (36%)"}, "vibrations": "calculated", "desorption": {"log10_prefactor_per_second_at_400_C": 19.1, "log10_rate_constant_per_second": {"r²SCAN+rVV10": [9.3, 11.5, 12.9], "rev-vdW-DF2": [12.1, "at once", "at once"], "optB88-vdW": [9.3, 11.5, 12.8], "HSE06-D3(BJ)": [8.4, 10.8, 12.3], "ωB97M-V": [8.0, 10.5, 12.0], "spread": [4.1, null, null]}}}, "fastest_reaction_by_r²SCAN+rVV10_at_400_C": {"equation": "O–H* + SiMe₃(NMe₂) → O–SiMe₃* + HNMe₂", "sort": "exchange of its NMe₂ with the face's O–H", "lengths_at_its_top_Å": {"O–H, parting": 1.67, "H–N, forming": 1.04, "Si–O, forming": 1.85}, "barrier_eV": {"r²SCAN+rVV10": 0.76, "rev-vdW-DF2": 0.59, "optB88-vdW": 0.73, "HSE06-D3(BJ)": 0.84, "ωB97M-V": 0.98, "spread": "0.39 eV (51%)"}, "top_eV": {"r²SCAN+rVV10": -0.41, "rev-vdW-DF2": -0.29, "optB88-vdW": -0.45, "HSE06-D3(BJ)": -0.43, "ωB97M-V": -0.33, "spread": "0.16 eV (39%)"}, "reaction_energy_with_the_by_product_in_the_gas_eV": {"r²SCAN+rVV10": -0.96, "rev-vdW-DF2": -0.85, "optB88-vdW": -0.94, "HSE06-D3(BJ)": -1.02, "ωB97M-V": -0.95, "spread": "0.17 eV (18%)"}, "desorption_barrier_of_the_by_product_eV": {"r²SCAN+rVV10": 0.95, "rev-vdW-DF2": 0.84, "optB88-vdW": 1.01, "HSE06-D3(BJ)": 0.97, "ωB97M-V": 0.93, "spread": "0.17 eV (18%)"}, "vibrations": "calculated", "log10_prefactor_per_second_at_400_C": 11.7}, "log10_rate_of_the_fastest_reaction_per_site_per_second": {"r²SCAN+rVV10": [0.4, -0.3, -0.6], "rev-vdW-DF2": [-0.8, -1.1, -1.4], "optB88-vdW": [0.7, 0.0, -0.4], "HSE06-D3(BJ)": [0.5, -0.1, -0.5], "ωB97M-V": [-0.4, -0.9, -1.1], "spread": [1.5, 1.1, 1.0]}, "other_reactions": [{"equation": "SiMe₃(NMe₂) → SiMe₃* + NMe₂*, with further changes of bonds", "doubts": ["Some of these results are doubtful; see the notes after them."], "r²SCAN+rVV10": {"top_eV": 0.26, "reaction_energy_eV": -1.41}, "notes_on_the_results": {"doubts": ["Bonds other than its own changed too, and the energies include that.", "Its reaction energy is that of a lower form of the product, to which no way was calculated."]}}]}}, "inhibitor_layers": {"Mo₂N(001)": {"form": "a layer of SiC₅H₁₄N from SiMe₃(NMe₂), held by C–Mo and N–Mo bonds (SiMe₃(NMe₂) → SiC₅H₁₄N* + ½ H₂)", "molecules_in_the_cell": 2, "molecules_per_nm2": 1.4, "height_Å": 5.1, "bonds_to_the_face": {"C–Mo": {"for_each_molecule": 1.0, "mean_Å": 2.24}, "N–Mo": {"for_each_molecule": 1.0, "mean_Å": 2.36}}, "share_of_the_face_hidden_from_above": 0.59, "widest_opening_from_above_Å": 4.3, "widest_opening_with_one_missing_Å": 9.4, "energy_of_adding_the_first_eV": {"r²SCAN+rVV10": -1.63, "rev-vdW-DF2": -1.35, "optB88-vdW": -1.44, "spread": "0.28 eV (17%)"}, "loss_by_heat": {"equation": "C₅H₁₄NSi* → CH₂* + C₄H₁₂NSi*", "doubts": ["Only the scission of one of each molecule's Si–C bonds was searched. Its other bonds may part far sooner.", "Some of these results are doubtful; see the notes after them."], "top_eV": {"r²SCAN+rVV10": 1.64, "rev-vdW-DF2": 1.52, "optB88-vdW": 1.59, "spread": "0.12 eV (7%)"}, "reaction_energy_eV": {"r²SCAN+rVV10": 1.19, "rev-vdW-DF2": 1.13, "optB88-vdW": 1.19, "spread": "0.06 eV (5%)"}, "vibrations": "calculated and estimated", "log10_rate_of_crossing_its_top_per_molecule_per_second": {"r²SCAN+rVV10": [-3.1, 0.4, 2.7], "rev-vdW-DF2": [-1.9, 1.4, 3.4], "optB88-vdW": [-2.6, 0.8, 3.0], "spread": [1.2, 1.0, 0.7]}, "notes_on_the_results": {"doubts": ["By r²SCAN+rVV10 at 400 °C its product mostly falls back, so its rate of crossing is an upper limit on its decomposing by this path.", "In C₅H₁₄NSi* → CH₂* + C₄H₁₂NSi* nothing was followed to the gas. Its products lie where the path ended, which may be far above their lowest places. So the molecule may decompose nearly as fast as it crosses that top."]}}}, "HfO₂": {"height_Å": 3.5, "bonds_to_the_face": {"Si–O": {"for_each_molecule": 1.0, "mean_Å": 1.66}}, "share_of_the_face_hidden_from_above": 0.76, "widest_opening_from_above_Å": 3.5, "widest_opening_with_one_missing_Å": 5.1, "face's_protons_left_in_the_cell": {"O–H": 5}, "energy_of_adding_the_first_eV": {"r²SCAN+rVV10": -1.02, "rev-vdW-DF2": -0.89, "optB88-vdW": -1.01, "HSE06-D3(BJ)": -1.08, "ωB97M-V": -1.03, "spread": "0.19 eV (19%)"}, "loss_by_heat": {"equation": "C₃H₉OSi* + H* → C₃H₁₀OSi", "top_eV": {"r²SCAN+rVV10": 0.8, "rev-vdW-DF2": 0.73, "optB88-vdW": 0.74, "HSE06-D3(BJ)": 0.8, "ωB97M-V": 0.88, "spread": "0.15 eV (19%)"}, "note": "In r²SCAN+rVV10 its top is crossed far faster than this, and the rate is set by the escape of what leaves.", "reaction_energy_with_the_by_product_adsorbed_eV": {"r²SCAN+rVV10": 0.79, "rev-vdW-DF2": 0.72, "optB88-vdW": 0.72, "HSE06-D3(BJ)": 0.78, "ωB97M-V": 0.82, "spread": "0.10 eV (13%)"}, "reaction_energy_with_the_by_product_in_the_gas_eV": {"r²SCAN+rVV10": 2.28, "rev-vdW-DF2": 2.02, "optB88-vdW": 2.25, "HSE06-D3(BJ)": 2.31, "ωB97M-V": 2.36, "spread": "0.34 eV (15%)"}, "vibrations": "calculated", "log10_rate_per_molecule_per_second": {"r²SCAN+rVV10": [-2.8, 1.8, 4.7], "rev-vdW-DF2": [-0.3, 3.8, 6.3], "optB88-vdW": [2.0, 4.9], "HSE06-D3(BJ)": [-3.1, 1.6, 4.5], "ωB97M-V": [-3.6, 1.2, 4.2]}}, "loss_by_H₂": {"equation": "C₃H₉OSi* + H₂ → C₃H₁₀OSi + H*", "top_eV": {"r²SCAN+rVV10": 1.52, "rev-vdW-DF2": 1.53, "optB88-vdW": 1.58, "HSE06-D3(BJ)": 1.52, "ωB97M-V": 1.61, "spread": "0.09 eV (6%)"}, "reaction_energy_with_the_by_product_in_the_gas_eV": {"r²SCAN+rVV10": 2.01, "rev-vdW-DF2": 1.93, "optB88-vdW": 2.15, "HSE06-D3(BJ)": 1.98, "ωB97M-V": 1.98, "spread": "0.22 eV (11%)"}, "vibrations": "calculated", "log10_rate_per_molecule_per_second": {"r²SCAN+rVV10": [-12.2, -8.9, -6.7], "rev-vdW-DF2": [-12.3, -8.9, -6.8], "optB88-vdW": [-12.9, -9.3, -7.1], "HSE06-D3(BJ)": [-12.2, -8.8, -6.7], "ωB97M-V": [-13.1, -9.6, -7.3], "spread": [0.9, 0.8, 0.6]}}}}, "precursor_on_a_full_layer": {"Mo₂N(001)": {"note": "These take the layer as given, though r²SCAN+rVV10 doesn't show it to stay at 400 or 550 °C.", "cell": "1.44 nm², with 138 atoms in the slab and its layer, 2×2 k-points and a cutoff of 540 eV", "not_searched": ["No further reaction was searched, since in the learned potential the precursor reacts freely with the face itself."], "whole_molecule": {"held_by": "bonding of its O to the face's Mo and bonding of its Cl to the face's Mo", "shortest_distances_Å": {"its Cl to the face's Mo": 2.49, "its O to the face's Mo": 2.01}, "height_of_its_Mo_above_the_undisturbed_layer's_highest_heavy_atom_Å": -3.0, "bader_charge_of_the_bound_molecule_e": -1.87, "binding_energy_eV": {"r²SCAN+rVV10": -5.2, "rev-vdW-DF2": -4.59, "optB88-vdW": -4.63, "spread": "0.61 eV (12%)"}, "vibrations": "estimated", "desorption": {"log10_prefactor_per_second_at_400_C": 19.2, "log10_rate_constant_per_second": {"r²SCAN+rVV10": [-30.2, -19.2, -12.2], "rev-vdW-DF2": [-24.3, -14.6, -8.5], "optB88-vdW": [-24.8, -14.9, -8.7], "spread": [5.9, 4.6, 3.7]}}}, "fastest_reaction_by_r²SCAN+rVV10_at_400_C": {"doubts": ["Its top is a structure with a sum of its reacting bonds' lengths held where, in DFT's own scan along that, the force on its spring changed sign.", "Some of these results are doubtful; see the notes after them."], "sort": "scission of its Mo–Cl bond", "lengths_at_its_top_Å": {"Mo–Cl, parting": 3.07}, "barrier_eV": {"r²SCAN+rVV10": 0.18, "rev-vdW-DF2": 0.26, "optB88-vdW": 0.24, "spread": "0.08 eV (44%)"}, "top_eV": {"r²SCAN+rVV10": -5.01, "rev-vdW-DF2": -4.33, "optB88-vdW": -4.4, "spread": "0.68 eV (14%)"}, "vibrations": "from the clean face and estimated", "log10_prefactor_per_second_at_400_C": 13.2, "notes_on_the_results": {"doubts": ["A constrained structure stands in for its transition state, so its rate is rough. By r²SCAN+rVV10 at 400 °C its product mostly falls back, so its rate rests on the assumed further step, and would be higher if that is quicker.", "Other bonds changed too, or an inhibitor was pushed up, and the energies include that."]}}, "log10_rate_of_the_fastest_reaction_per_site_per_second": {"r²SCAN+rVV10": [1.6, 1.5, 1.4], "rev-vdW-DF2": [1.8, 1.6, 1.4], "optB88-vdW": [1.7, 1.5, 1.4], "spread": [0.2, 0.1, 0.0]}, "other_reactions": [{"equation": "MoO₂Cl₂ → its products* (Mo–Cl parted)", "doubts": ["Some of these results are doubtful; see the notes after them."], "notes_on_the_results": {"doubts": ["No barrier was found.", "At 400 °C its product mostly falls back.", "That nothing hinders its way from the gas is the learned potential's finding alone."]}}]}, "HfO₂": {"note": "These take the layer as given, though r²SCAN+rVV10 doesn't show it to stay at 400 or 550 °C.", "cell": "1.19 nm², with 141 atoms in the slab and its layer, 1×1 k-points and a cutoff of 540 eV", "not_searched": ["The clean face's reaction O–H* + MoO₂Cl₂ → O–MoOCl₂(OH)* wasn't searched here."], "whole_molecule": {"held_by": "bonding of its Mo to the face's O and hydrogen bonding of its O to the face's H", "shortest_distances_Å": {"its O to the face's H": 1.75, "its Mo to the face's O": 2.07}, "height_of_its_Mo_above_the_undisturbed_layer's_highest_heavy_atom_Å": -3.2, "bader_charge_of_the_bound_molecule_e": -0.25, "binding_energy_eV": {"r²SCAN+rVV10": -1.19, "rev-vdW-DF2": -0.83, "optB88-vdW": -1.09, "HSE06-D3(BJ)": -1.43, "spread": "0.60 eV (50%)"}, "vibrations": "estimated", "desorption": {"log10_prefactor_per_second_at_400_C": 17.8, "log10_rate_constant_per_second": {"r²SCAN+rVV10": [6.8, 9.2, 10.8], "rev-vdW-DF2": [10.3, 12.0, 13.0], "optB88-vdW": [7.7, 10.0, 11.4], "HSE06-D3(BJ)": [4.5, 7.5, 9.4], "spread": [5.8, 4.5, 3.6]}}}, "fastest_reaction_by_r²SCAN+rVV10_at_400_C": {"equation": "O–H* + MoO₂Cl₂ → O–MoO₂Cl* + HCl", "doubts": ["Some of these results are doubtful; see the notes after them."], "sort": "exchange of its Cl with the face's O–H", "lengths_at_its_top_Å": {"O–H, parting": 2.22, "H–Cl, forming": 1.3, "Mo–O, forming": 1.89}, "barrier_eV": {"r²SCAN+rVV10": 0.88, "rev-vdW-DF2": 0.82, "optB88-vdW": 0.8, "HSE06-D3(BJ)": 0.85, "spread": "0.08 eV (9%)"}, "top_eV": {"r²SCAN+rVV10": -0.32, "rev-vdW-DF2": -0.01, "optB88-vdW": -0.29, "HSE06-D3(BJ)": -0.58, "spread": "0.57 eV (178%)"}, "reaction_energy_with_the_by_product_in_the_gas_eV": {"r²SCAN+rVV10": -0.33, "rev-vdW-DF2": -0.16, "optB88-vdW": -0.36, "HSE06-D3(BJ)": -0.64, "spread": "0.48 eV (145%)"}, "vibrations": "calculated and from the clean face and estimated", "log10_prefactor_per_second_at_400_C": 13.2, "notes_on_the_results": {"doubts": ["Its saddle wasn't followed down to the reactants and the products.", "In the learned potential its products didn't keep the equation's bonds while they lay together on the surface, so only their energy apart is given.", "Other bonds changed too, or an inhibitor was pushed up, and the energies include that."]}}, "log10_rate_of_the_fastest_reaction_per_site_per_second": {"r²SCAN+rVV10": [2.2, 1.5, 1.2], "rev-vdW-DF2": [-0.8, -0.8, -0.7], "optB88-vdW": [1.9, 1.3, 1.0], "HSE06-D3(BJ)": [4.0, 3.4, 2.7], "spread": [4.8, 4.2, 3.4]}, "other_reactions": [{"equation": "MoO₂Cl₂ → MoO₂Cl* + Cl*", "doubts": ["Some of these results are doubtful; see the notes after them."], "r²SCAN+rVV10": {"top_eV": 0.03}, "notes_on_the_results": {"doubts": ["At 400 °C its product mostly falls back.", "Other bonds changed too, or an inhibitor was pushed up, and the energies include that."]}}, {"equation": "O–[C₃H₉Si]* + MoO₂Cl₂ → O–MoOCl₂(O[C₃H₉Si])*, where the inhibitor's group is in square brackets", "doubts": ["Some of these results are doubtful; see the notes after them."], "r²SCAN+rVV10": {"top_eV": 0.26}, "notes_on_the_results": {"doubts": ["At 400 °C its product mostly falls back.", "Its saddle wasn't followed down to the reactants and the products."]}}]}}, "precursor_on_a_layer_with_one_molecule_missing": {"Mo₂N(001)": {"note": "These take the layer as given, though r²SCAN+rVV10 doesn't show it to stay at 400 or 550 °C.", "cell": "1.44 nm², with 117 atoms in the slab and its layer, 2×2 k-points and a cutoff of 540 eV", "not_searched": ["No further reaction was searched, since in the learned potential the precursor reacts freely with the face itself."], "whole_molecule": {"held_by": "bonding of its O to the face's Mo and bonding of its Cl to the face's Mo", "shortest_distances_Å": {"its Cl to the face's Mo": 2.48, "its O to the face's Mo": 1.98}, "height_of_its_Mo_above_the_undisturbed_layer's_highest_heavy_atom_Å": -2.9, "bader_charge_of_the_bound_molecule_e": -1.76, "binding_energy_eV": {"r²SCAN+rVV10": -5.95, "rev-vdW-DF2": -5.33, "optB88-vdW": -5.35, "spread": "0.62 eV (10%)"}, "vibrations": "estimated", "desorption": {"log10_prefactor_per_second_at_400_C": 19.2, "log10_rate_constant_per_second": {"r²SCAN+rVV10": [-37.5, -24.8, -16.8], "rev-vdW-DF2": [-31.5, -20.2, -13.0], "optB88-vdW": [-31.7, -20.3, -13.1], "spread": [6.0, 4.6, 3.8]}}}, "fastest_reaction_by_r²SCAN+rVV10_at_400_C": {"equation": "MoO₂Cl₂ → MoO₂Cl* + Cl*", "doubts": ["Some of these results are doubtful; see the notes after them."], "sort": "scission of its Mo–Cl bond", "lengths_at_its_top_Å": {"Mo–Cl, parting": 3.41}, "barrier_eV": {"r²SCAN+rVV10": 0.79, "rev-vdW-DF2": 0.71, "optB88-vdW": 0.7, "spread": "0.09 eV (11%)"}, "top_eV": {"r²SCAN+rVV10": -5.17, "rev-vdW-DF2": -4.62, "optB88-vdW": -4.65, "spread": "0.55 eV (11%)"}, "reaction_energy_eV": {"r²SCAN+rVV10": -5.2, "rev-vdW-DF2": -4.66, "optB88-vdW": -4.69, "spread": "0.54 eV (10%)"}, "vibrations": "from the clean face and estimated", "log10_prefactor_per_second_at_400_C": 13.2, "notes_on_the_results": {"doubts": ["By r²SCAN+rVV10 at 400 °C its product mostly falls back, so its rate rests on the assumed further step, and would be higher if that is quicker, as when its parts move apart on the metal or one of them desorbs."]}}, "log10_rate_of_the_fastest_reaction_per_site_per_second": {"r²SCAN+rVV10": [-6.9, -5.2, -4.1], "rev-vdW-DF2": [-6.1, -4.6, -3.6], "optB88-vdW": [-6.0, -4.5, -3.5], "spread": [0.9, 0.7, 0.6]}}, "HfO₂": {"note": "These take the layer as given, though r²SCAN+rVV10 doesn't show it to stay at 400 or 550 °C.", "cell": "1.19 nm², with 129 atoms in the slab and its layer, 1×1 k-points and a cutoff of 540 eV", "doubts": ["Some of these results are doubtful; see the notes after them."], "not_searched": ["The clean face's reaction O–H* + MoO₂Cl₂ → O–MoOCl₂(OH)* wasn't searched here."], "whole_molecule": {"held_by": "bonding of its Mo to the face's O, bonding of its O to the face's Hf and hydrogen bonding of its Cl to the face's H", "shortest_distances_Å": {"its Mo to the face's O": 2.08, "its O to the face's Hf": 2.37}, "height_of_its_Mo_above_the_undisturbed_layer's_highest_heavy_atom_Å": -3.4, "bader_charge_of_the_bound_molecule_e": -0.22, "binding_energy_eV": {"r²SCAN+rVV10": -1.61, "rev-vdW-DF2": -1.21, "optB88-vdW": -1.47, "HSE06-D3(BJ)": -1.74, "spread": "0.53 eV (33%)"}, "vibrations": "estimated", "desorption": {"log10_prefactor_per_second_at_400_C": 18.7, "log10_rate_constant_per_second": {"r²SCAN+rVV10": [3.4, 6.8, 9.0], "rev-vdW-DF2": [7.2, 9.8, 11.4], "optB88-vdW": [4.7, 7.8, 9.8], "HSE06-D3(BJ)": [2.1, 5.8, 8.1], "spread": [5.1, 4.0, 3.3]}}}, "fastest_reaction_by_r²SCAN+rVV10_at_400_C": {"equation": "O–H* + MoO₂Cl₂ → O–MoO₂Cl* + HCl", "sort": "exchange of its Cl with the face's O–H", "lengths_at_its_top_Å": {"O–H, parting": 1.11, "H–Cl, forming": 1.7, "Mo–O, forming": 1.92}, "barrier_eV": {"r²SCAN+rVV10": 0.75, "rev-vdW-DF2": 0.68, "optB88-vdW": 0.69, "HSE06-D3(BJ)": 0.73, "spread": "0.07 eV (9%)"}, "top_eV": {"r²SCAN+rVV10": -0.85, "rev-vdW-DF2": -0.54, "optB88-vdW": -0.78, "HSE06-D3(BJ)": -1.02, "spread": "0.48 eV (56%)"}, "reaction_energy_with_the_by_product_in_the_gas_eV": {"r²SCAN+rVV10": -0.74, "rev-vdW-DF2": -0.57, "optB88-vdW": -0.72, "HSE06-D3(BJ)": -0.94, "spread": "0.37 eV (50%)"}, "desorption_barrier_of_the_by_product_eV": {"r²SCAN+rVV10": 0.41, "rev-vdW-DF2": 0.37, "optB88-vdW": 0.47, "HSE06-D3(BJ)": 0.44, "spread": "0.10 eV (24%)"}, "vibrations": "calculated and from the clean face and estimated", "log10_prefactor_per_second_at_400_C": 13.2}, "log10_rate_of_the_fastest_reaction_per_site_per_second": {"r²SCAN+rVV10": [4.2, 4.1, 3.6], "rev-vdW-DF2": [3.6, 2.5, 1.8], "optB88-vdW": [4.2, 3.9, 3.2], "HSE06-D3(BJ)": [4.2, 4.2, 4.0], "spread": [0.6, 1.7, 2.2]}, "other_reactions": [{"equation": "MoO₂Cl₂ → MoO₂Cl* + Cl*", "doubts": ["Some of these results are doubtful; see the notes after them."], "notes_on_the_results": {"doubts": ["Its top is a constrained structure, and no saddle.", "At 400 °C its product mostly falls back.", "No top was located before its product, and none is given. A constrained structure beyond that product stands in for one in its rates, which would be about the same without it.", "Other bonds changed too, or an inhibitor was pushed up, and the energies include that."]}}, {"equation": "O–[C₃H₉Si]* + MoO₂Cl₂ → O–MoOCl₂(O[C₃H₉Si])*, where the inhibitor's group is in square brackets", "r²SCAN+rVV10": {"top_eV": 0.53, "reaction_energy_eV": -1.46}}], "notes_on_the_results": {"doubts": ["D3's coefficients for Mo switch near these structures, by a step of about 0.12 eV for each such atom, so HSE06-D3(BJ)'s values are less sure."]}}}, "comparison": {"about": "These are calculated steps on ideal slabs, and no forecast of whether or where a film grows, even where the methods agree. A rule that we built on such steps called 22 of 50 published cases of selective deposition rightly (44%), where always saying “no selectivity” gets 25. What follows comes from the same states as the rates above. The precursor's uptake is how often an empty site gains it for at least a second. Where the bound molecule stays that long, every collision is assumed to count, less any that a calculated saddle before that state turns back. Otherwise it's the collisions times the chance of its likeliest reaction that leaves its central atom there. It has a range where a product can fall back or carry that atom off, or where the whole molecule, if it ignored its neighbours, would fill most sites but leaves within a second, as the further step that uses that state up takes a second or no time. Where r²SCAN+rVV10 has a by-product leave within that second, its calculated exit is the further step, and gives no range. By our own criterion the inhibitor stays where a lone molecule takes the layer's form within 100 s at 100 Pa, and then can't return to the gas within a second. A form that loses an H to a metal, or an acidic one to a bare metallic nitride's N or a metal's adsorbed O (whose hop to the metal is assumed), stays instead unless it's over 0.2 eV uphill in free energy, with that H adsorbed or gone as H₂ at 0.1 Pa, and always where we lack the H's energy. The layer is then taken to be complete, unless heat removes one of its molecules, or takes one over the top of a scission on a metal (other than a β hydrogen's), within a second, which may only thin it, and the precursor then has no rate. Nor has it where a form that wouldn't last crosses such a top, or loses one of two fragments other than H, sooner than it returns to the gas. Otherwise, where no form stays the surface is taken to be clean, though a few molecules may still break there, and where only another form does, whose layer wasn't calculated, the precursor has no rate. A layer is full by our own cut-off on what a further molecule gains, and a missing molecule's site is as it was before the inhibitor came. Further bonds, cross-links and reactions of a molecule's leftover ligands are left out, and only a few sorts of loss were searched. A form that has given off a by-product is assumed not to return, though on a hydroxylated oxide it might, by taking a neighbouring OH's proton.", "the_inhibitor's_fate": {"Mo₂N(001)": {"note": "These leave out a possible way of decomposing, which wasn't searched.", "r²SCAN+rVV10": ["stays", "thins or decomposes", "thins or decomposes"], "rev-vdW-DF2": ["stays", "thins or decomposes", "thins or decomposes"], "optB88-vdW": ["stays", "thins or decomposes", "thins or decomposes"]}, "HfO₂": {"r²SCAN+rVV10": ["stays", "thins or decomposes", "thins or decomposes"], "rev-vdW-DF2": ["stays", "thins or decomposes", "thins or decomposes"], "optB88-vdW": ["stays", "thins or decomposes", "thins or decomposes"], "HSE06-D3(BJ)": ["stays", "thins or decomposes", "thins or decomposes"], "ωB97M-V": ["stays", "thins or decomposes", "thins or decomposes"]}}, "log10_of_the_precursor's_uptake_on_Mo₂N(001)_over_that_on_HfO₂": {"without the inhibitor": {"r²SCAN+rVV10": [0.0, 0.0, 0.0], "rev-vdW-DF2": [0.0, 0.0, 0.1], "optB88-vdW": [0.0, 0.0, 0.0], "spread": [0.0, 0.0, 0.1]}}, "at_400_C": {"the inhibitor": "By r²SCAN+rVV10, on Mo₂N(001) the inhibitor thins or decomposes, and on HfO₂ it thins or decomposes. On Mo₂N(001) the layer's form lasts only if the H that it loses is carried off. On Mo₂N(001) heat breaks up a better-held molecule of the layer in very roughly 10^0 s (C₅H₁₄NSi* → CH₂* + C₄H₁₂NSi*, +1.2 eV), though its fragments may rejoin. What that leaves can differ from the calculated gap. On HfO₂ heat removes a better-held molecule of the layer in about 10^-2 s (C₃H₉OSi* + H* → C₃H₁₀OSi, +2.3 eV). What that leaves can differ from the calculated gap.", "without the inhibitor": "By r²SCAN+rVV10, on Mo₂N(001) the precursor binds by 5.8 eV and stays, and is assumed to be taken up at every collision, which is an upper limit, as any barrier on its way in is left out. On HfO₂ the precursor is taken up by reacting (O–H* + MoO₂Cl₂ → O–MoO₂Cl* + HCl), at very roughly 10^4 s⁻¹. On HfO₂ the top is approximate, so the rate is rough. Its calculated uptake is within tenfold on the two by all 3 methods. It's over 1 s⁻¹ on both by all 3 methods."}}}